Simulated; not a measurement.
{"material": "amorphous Ti₀.₉Ta₀.₁O₁.₇₆N₀.₂ on GaN", "family": "amorphous insulators on GaN and silicon carbide", "design": {"channel": "GaN", "host": "Ti", "guest": "Ta", "share": 0.1, "nitrogen": 0.1}, "what": "one cell of amorphous Ti₀.₉Ta₀.₁O₁.₇₆N₀.₂", "formula": "Ta4Ti32N8O62", "method": "Quenched from the melt with the learned potential PET-MAD, which also gave the vibrations, and relaxed with its cell in r²SCAN (our DFT code). The gap with vibrations is from one snapshot, so its difference from the gap at rest is noisy. A gap is at Γ. It passes over one filled level for every 20 anions, and up to as many empty ones that are spread over fewer than ten atoms. The number of empty levels that are passed over is 0 in r²SCAN, 0 in HSE06, and in dielectric-dependent PBE0 0 at rest and 1 in the snapshot. So those four gaps may not all end on the same level. With no empty level passed over in each, and the same filled ones, the gaps would be 2.96, 4.03, 4.22 and 3.77 eV. Our DFT code is version 0.2.0, and VASP is version 6.6.1, in our patched build r10. PET-MAD gives forces in two ways, as the gradient of its energy and by a quicker direct prediction, which needn't agree with it. This cell was quenched with the gradient, and the glasses in the method's own check against measurements with the direct forces. The optical permittivity is from r²SCAN in VASP.", "check_against_measurements": {"summary": "Barriers for holes were compared with 18 photoemission values from three groups, mostly of simple oxides on GaN. A change of insulator within one group's values was 0.63 eV off, against 1.03 eV for predicting no change, but among the metal oxides alone it was hardly better than predicting no change. Barriers for electrons failed the same check (1.6 eV off, no better than no change), and oxynitrides, the interface's own dipole and the other properties are unchecked.", "properties": {"barrier for holes": {"bar": "missed, with an error in a change of 0.63 eV, where 0.5 was allowed and predicting no change gives 1.03", "least_change_taken_as_resolved": "0.65 eV"}}, "failed": {"barrier for electrons": "an error in a change of 1.63 eV, against a bar of 0.50 and 1.60 for predicting no change"}}, "known_limit": "Against 12 measured cases on GaN and SiC, ten of this method's conduction edges were within about 0.8 eV, as often high as low. MgO's was about 3 eV too low, and that of an oxide of Al and Ti 1.5 eV too high. So a change in the barrier for electrons between insulators was no better than predicting none.", "caveats": ["By our own rule, a cell is partly crystallised if its cations' strongest Bragg peak is over half a perfect crystal's. Glassy ones have 0.15 to 0.4 of it, and some lie between.", "The hybrid's gaps of these glasses can miss those of real films by about 2 eV either way. Silica's is 9.9 eV against a measured 8.9 (Afanas'ev and Stesmans, 2000), and MgO's barriers on GaN are 2.3 eV for holes and 0.1 for electrons, against a measured 1.2 and 2.8 (Supardan and colleagues, 2019)."], "quench_ps": 14.4, "partly_crystallised": false, "density_g_cm3": 4.134, "optical_permittivity_zz": 5.366, "gap_ev": {"r2scan": 2.962, "hse06": 4.028, "dielectric_dependent_pbe0": 4.223, "dielectric_dependent_pbe0_with_vibrations": 3.846}, "cations": {"Ta": {"anions_around": 6.25, "median_bond_angstrom": 2.018}, "Ti": {"anions_around": 5.438, "median_bond_angstrom": 1.934}}, "largest_force_left_ev_angstrom": 0.019, "structure_from_learned_potential": {"lattice_angstrom": [[11.134, 0.0, 0.0], [0.0, 11.134, 0.0], [0.0, 0.0, 11.134]], "sites_fractional": [["Ti", 0.708, 0.6078, 0.4433], ["O", 0.2425, 0.8539, 0.9187], ["O", 0.5837, 0.4558, 0.7528], ["Ti", 0.8383, 0.8313, 0.4468], ["O", 0.9761, 0.8035, 0.545], ["O", 0.7579, 0.3187, 0.7165], ["O", 0.8802, 0.1922, 0.0533], ["Ti", 0.4162, 0.6342, 0.5174], ["O", 0.4594, 0.7192, 0.9554], ["O", 0.3943, 0.7642, 0.2225], ["O", 0.04, 0.9666, 0.7004], ["O", 0.2327, 0.866, 0.6624], ["O", 0.1211, 0.7764, 0.3621], ["O", 0.6941, 0.7812, 0.0431], ["Ti", 0.0935, 0.931, 0.2363], ["Ta", 0.5895, 0.096, 0.6157], ["Ti", 0.0515, 0.5366, 0.7774], ["O", 0.7994, 0.1865, 0.3026], ["Ti", 0.3187, 0.0031, 0.9257], ["Ti", 0.2011, 0.1776, 0.4195], ["O", 0.3653, 0.007, 0.763], ["Ti", 0.7367, 0.4808, 0.8074], ["Ti", 0.4832, 0.2765, 0.28], ["O", 0.7193, 0.0968, 0.7381], ["O", 0.3791, 0.929, 0.0757], ["O", 0.027, 0.7159, 0.8146], ["O", 0.9315, 0.8984, 0.2821], ["Ti", 0.2428, 0.2481, 0.9275], ["N", 0.6435, 0.3169, 0.194], ["O", 0.0596, 0.3889, 0.6647], ["O", 0.8817, 0.5117, 0.7202], ["O", 0.4846, 0.7282, 0.6498], ["Ti", 0.0269, 0.0872, 0.9796], ["Ti", 0.0468, 0.7734, 0.9867], ["O", 0.9274, 0.1805, 0.6153], ["Ti", 0.7363, 0.1619, 0.1311], ["O", 0.3612, 0.8035, 0.4868], ["N", 0.0455, 0.4839, 0.9348], ["O", 0.3296, 0.591, 0.1131], ["Ti", 0.8866, 0.1478, 0.4461], ["Ta", 0.8052, 0.8405, 0.1642], ["O", 0.1101, 0.643, 0.6057], ["Ta", 0.4425, 0.5879, 0.254], ["Ti", 0.9528, 0.3657, 0.0168], ["Ti", 0.8768, 0.0191, 0.6961], ["Ti", 0.7732, 0.2018, 0.864], ["O", 0.8562, 0.9912, 0.5119], ["Ti", 0.6699, 0.7884, 0.6948], ["N", 0.1706, 0.08, 0.8726], ["O", 0.6627, 0.1756, 0.9774], ["Ti", 0.7137, 0.3308, 0.3675], ["Ti", 0.3653, 0.0705, 0.1741], ["Ti", 0.7084, 0.464, 0.1459], ["O", 0.687, 0.4826, 0.5434], ["Ti", 0.8959, 0.3474, 0.6267], ["O", 0.2509, 0.9624, 0.2999], ["O", 0.6916, 0.512, 0.9734], ["O", 0.9127, 0.1091, 0.8446], ["O", 0.7521, 0.9985, 0.1396], ["O", 0.5747, 0.9269, 0.7042], ["O", 0.9253, 0.7347, 0.0877], ["O", 0.3989, 0.4707, 0.5857], ["O", 0.4649, 0.0065, 0.5335], ["N", 0.5554, 0.3142, 0.421], ["N", 0.2993, 0.6077, 0.3781], ["O", 0.5139, 0.1166, 0.212], ["O", 0.8803, 0.6561, 0.4124], ["O", 0.0909, 0.2577, 0.9988], ["O", 0.395, 0.4219, 0.2612], ["Ti", 0.1975, 0.0319, 0.7052], ["O", 0.8324, 0.3597, 0.9047], ["O", 0.3001, 0.3965, 0.9704], ["O", 0.8084, 0.8781, 0.7327], ["O", 0.1543, 0.4394, 0.1851], ["O", 0.1524, 0.8187, 0.1318], ["O", 0.5796, 0.5892, 0.1457], ["O", 0.6834, 0.6649, 0.812], ["O", 0.2203, 0.5136, 0.756], ["O", 0.7315, 0.495, 0.3116], ["O", 0.084, 0.0548, 0.1361], ["O", 0.0711, 0.5096, 0.3977], ["O", 0.1827, 0.6606, 0.982], ["O", 0.0442, 0.1387, 0.3865], ["O", 0.2186, 0.3375, 0.4657], ["Ti", 0.211, 0.4599, 0.3391], ["Ti", 0.2329, 0.3914, 0.6562], ["O", 0.7315, 0.785, 0.3009], ["N", 0.3372, 0.148, 0.0263], ["O", 0.9945, 0.9241, 0.9656], ["N", 0.5362, 0.6202, 0.4064], ["Ti", 0.1984, 0.4985, 0.0374], ["O", 0.2665, 0.2723, 0.7557], ["Ti", 0.547, 0.3942, 0.6057], ["Ti", 0.2845, 0.7951, 0.3475], ["Ti", 0.6146, 0.6648, 0.9719], ["Ta", 0.3202, 0.759, 0.0455], ["N", 0.7164, 0.7596, 0.5378], ["O", 0.8711, 0.4369, 0.1354], ["O", 0.2238, 0.1087, 0.5626], ["O", 0.863, 0.3301, 0.4665], ["Ti", 0.0788, 0.7935, 0.6754], ["O", 0.3168, 0.1912, 0.2975], ["O", 0.5129, 0.2388, 0.6564], ["Ti", 0.0402, 0.6602, 0.4524], ["Ti", 0.4164, 0.8857, 0.6352], ["O", 0.6948, 0.1439, 0.5021]]}, "structure_after_r2scan": {"lattice_angstrom": [[10.978, -0.399, 0.352], [-0.399, 11.342, 0.126], [0.352, 0.126, 10.865]], "sites_fractional": [["Ti", 0.7054, 0.6152, 0.4381], ["O", 0.3253, 0.8431, 0.8731], ["O", 0.5762, 0.4468, 0.7603], ["Ti", 0.8449, 0.8382, 0.4424], ["O", 0.9851, 0.8181, 0.5328], ["O", 0.7476, 0.3148, 0.7196], ["O", 0.869, 0.1875, 0.0536], ["Ti", 0.4091, 0.6275, 0.5226], ["O", 0.4905, 0.7213, 0.956], ["O", 0.4039, 0.7659, 0.2168], ["O", 0.0333, 0.9787, 0.6979], ["O", 0.2216, 0.8842, 0.6697], ["O", 0.1275, 0.7653, 0.3385], ["O", 0.724, 0.7892, 0.0238], ["Ti", 0.1074, 0.9262, 0.2256], ["Ta", 0.5743, 0.087, 0.6393], ["Ti", 0.0553, 0.5368, 0.7655], ["O", 0.7852, 0.1968, 0.3056], ["Ti", 0.3248, 0.008, 0.9189], ["Ti", 0.1904, 0.1872, 0.4104], ["O", 0.3689, 0.0398, 0.7531], ["Ti", 0.7344, 0.4722, 0.8035], ["Ti", 0.4822, 0.2861, 0.2797], ["O", 0.7105, 0.09, 0.755], ["O", 0.3882, 0.9356, 0.0678], ["O", 0.0175, 0.7287, 0.828], ["O", 0.942, 0.8965, 0.283], ["Ti", 0.2479, 0.2484, 0.9285], ["N", 0.6443, 0.3273, 0.1942], ["O", 0.0572, 0.3868, 0.6686], ["O", 0.884, 0.5096, 0.7098], ["O", 0.475, 0.7182, 0.6558], ["Ti", 0.0185, 0.0812, 0.9944], ["Ti", 0.0395, 0.7637, 0.9986], ["O", 0.9161, 0.1829, 0.6164], ["Ti", 0.7125, 0.1522, 0.1506], ["O", 0.3486, 0.7908, 0.5007], ["N", 0.0558, 0.4821, 0.9279], ["O", 0.3396, 0.5962, 0.1017], ["Ti", 0.8698, 0.152, 0.448], ["Ta", 0.8172, 0.8482, 0.1546], ["O", 0.0962, 0.6587, 0.6161], ["Ta", 0.4466, 0.5924, 0.247], ["Ti", 0.9553, 0.3563, 0.0136], ["Ti", 0.8665, 0.0205, 0.7024], ["Ti", 0.7741, 0.1935, 0.879], ["O", 0.8507, 0.9919, 0.5079], ["Ti", 0.6563, 0.7814, 0.6971], ["N", 0.1654, 0.0581, 0.8873], ["O", 0.6518, 0.1685, 0.9911], ["Ti", 0.7133, 0.3452, 0.3695], ["Ti", 0.3758, 0.0718, 0.1673], ["Ti", 0.7229, 0.4698, 0.1413], ["O", 0.6827, 0.4805, 0.5359], ["Ti", 0.8916, 0.3461, 0.6263], ["O", 0.2622, 0.9558, 0.2918], ["O", 0.7081, 0.5122, 0.9696], ["O", 0.9084, 0.094, 0.8548], ["O", 0.7453, 0.9949, 0.1614], ["O", 0.5601, 0.9152, 0.7243], ["O", 0.9273, 0.7046, 0.1057], ["O", 0.3986, 0.4586, 0.5821], ["O", 0.4659, 0.9875, 0.5438], ["N", 0.5508, 0.3117, 0.4235], ["N", 0.2956, 0.6058, 0.3791], ["O", 0.5267, 0.1231, 0.2112], ["O", 0.8819, 0.6614, 0.4154], ["O", 0.0892, 0.249, 0.9957], ["O", 0.3975, 0.4274, 0.2605], ["Ti", 0.1974, 0.0471, 0.7052], ["O", 0.8377, 0.3534, 0.9015], ["O", 0.2992, 0.3981, 0.9607], ["O", 0.7997, 0.8748, 0.7335], ["O", 0.149, 0.4448, 0.1821], ["O", 0.1676, 0.8394, 0.0974], ["O", 0.5951, 0.5943, 0.1424], ["O", 0.6888, 0.6536, 0.7999], ["O", 0.2253, 0.5177, 0.7324], ["O", 0.7374, 0.5062, 0.3068], ["O", 0.097, 0.0624, 0.1438], ["O", 0.059, 0.5106, 0.4151], ["O", 0.1876, 0.6699, 0.9798], ["O", 0.032, 0.1528, 0.3813], ["O", 0.2112, 0.3429, 0.4619], ["Ti", 0.1969, 0.4677, 0.3409], ["Ti", 0.2299, 0.3851, 0.6486], ["O", 0.7406, 0.777, 0.2978], ["N", 0.3502, 0.1508, 0.0176], ["O", 0.961, 0.914, 0.0228], ["N", 0.5321, 0.6251, 0.4028], ["Ti", 0.2034, 0.5054, 0.0304], ["O", 0.2478, 0.2606, 0.752], ["Ti", 0.5419, 0.3861, 0.6115], ["Ti", 0.2941, 0.7928, 0.349], ["Ti", 0.6369, 0.6653, 0.9703], ["Ta", 0.3377, 0.7646, 0.0288], ["N", 0.7109, 0.7581, 0.5379], ["O", 0.8818, 0.4298, 0.1366], ["O", 0.2205, 0.1156, 0.5494], ["O", 0.8579, 0.3321, 0.4658], ["Ti", 0.062, 0.8102, 0.68], ["O", 0.3167, 0.19, 0.2866], ["O", 0.5052, 0.2319, 0.6659], ["Ti", 0.0378, 0.6646, 0.4554], ["Ti", 0.4046, 0.8708, 0.6546], ["O", 0.6866, 0.1342, 0.5176]]}, "run_times": ["r²SCAN and HSE06 on the channel's crystal in our DFT code (4 atoms): 11 s on 16 vCPUs (Intel Xeon).", "melt and quench of the insulator on the channel with PET-MAD, 10 runs (286 atoms): 1,204 to 2,540 s each on 16 vCPUs (AMD EPYC, Intel Xeon).", "r²SCAN relaxation of the stack in our DFT code, 10 runs (376 atoms): 294 to 1,005 s each on 16 vCPUs (AMD EPYC, Intel Xeon).", "melt, quench and vibrations of the glass with PET-MAD, on its energy's gradient, 6 runs (106 atoms): 3,143 to 3,924 s each on 4 vCPUs (AMD EPYC).", "r²SCAN relaxation of the glass in our DFT code, 6 runs (106 atoms): 143 to 708 s each on 16 vCPUs (AMD EPYC, Intel Xeon).", "levels of the glass in our DFT code, once with HSE06 and twice with dielectric-dependent PBE0, 6 runs (106 atoms): 337 to 594 s each on 16 vCPUs (AMD EPYC)."]}